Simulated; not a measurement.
{"formula": "Sc3HfNi8", "space_group": "R3m", "property": "electric field gradients and quadrupole couplings", "method": {"name": "r²SCAN", "program": "our DFT code", "known_error": "In our tests on 74 crystals, 83 quadrupole couplings of various elements lay typically 10% from the measured ones, and within 25% four times in five, though small ones can be far off."}, "notes": ["The gradients are for atoms at rest. Vzz is the tensor's principal value of largest size. A coupling is the size of eQVzz/h, for the isotope's tabulated quadrupole moment Q (Stone, IAEA, INDC(NDS)-0833, 2021). A site's number counts its element's sites in the structure's order.", "Spin–orbit coupling is left out, which can move the gradients at and beside Hf. In our tests it moved some heavy elements' by next to nothing, and Bi's in Bi₂Se₃ by over half.", "The gradient at Ni1, Ni2, Ni3 and Ni4 is less sure than the known error says. In our repeats of gradients over 0.3 × 10²¹ V/m² that passed our other checks, our DFT code's and VASP's sizes differed by over a quarter at 17 of 48 sites of Ni and 12 of 44 of Ir, against 4% of all others."], "caution": "Some of these results are doubtful; see the notes after them.", "structure": {"cell": {"a": 4.844, "c": 23.727}, "sites": [["Sc", "3a", 0, 0, 0], ["Sc", "3a", 0, 0, 0.1247], ["Sc", "3a", 0, 0, 0.4964], ["Hf", "3a", 0, 0, 0.6218], ["Ni", "3a", 0, 0, 0.3108], ["Ni", "3a", 0, 0, 0.8106], ["Ni", "9b", 0.1656, 0.8344, 0.8948], ["Ni", "9b", 0.1675, 0.8325, 0.3933]], "relaxed_in": "r²SCAN", "starting_structure": "a calculated one from the Alexandria database"}, "values": {"sites": {"Sc1": {"Vzz_1e21_V_per_m2": 0.78, "asymmetry": 0.0, "Vzz_axis": "along c (towards a neighbouring Sc)", "isotope": "45Sc", "quadrupole_coupling_size_MHz": 4.16, "highest_NQR_line_MHz": 0.892}, "Sc2": {"Vzz_1e21_V_per_m2": -0.19, "asymmetry": 0.0, "Vzz_axis": "along c (towards a neighbouring Sc)", "isotope": "45Sc", "quadrupole_coupling_size_MHz": 1.02, "highest_NQR_line_MHz": 0.218}, "Sc3": {"Vzz_1e21_V_per_m2": -0.86, "asymmetry": 0.0, "Vzz_axis": "along c (towards a neighbouring Hf)", "isotope": "45Sc", "quadrupole_coupling_size_MHz": 4.57, "highest_NQR_line_MHz": 0.978}, "Hf": {"Vzz_1e21_V_per_m2": 0.89, "asymmetry": 0.0, "isotope": "177Hf", "quadrupole_coupling_size_MHz": 72.7, "highest_NQR_line_MHz": 15.6}, "Ni1": {"Vzz_1e21_V_per_m2": -3.43, "asymmetry": 0.0, "isotope": "61Ni", "quadrupole_coupling_size_MHz": 13.4, "highest_NQR_line_MHz": 6.72}, "Ni2": {"Vzz_1e21_V_per_m2": -4.21, "asymmetry": 0.0, "isotope": "61Ni", "quadrupole_coupling_size_MHz": 16.5, "highest_NQR_line_MHz": 8.24}, "Ni3": {"Vzz_1e21_V_per_m2": -3.67, "asymmetry": 0.07, "isotope": "61Ni", "quadrupole_coupling_size_MHz": 14.4, "highest_NQR_line_MHz": 7.19}, "Ni4": {"Vzz_1e21_V_per_m2": -3.96, "asymmetry": 0.1, "isotope": "61Ni", "quadrupole_coupling_size_MHz": 15.5, "highest_NQR_line_MHz": 7.76}}}, "ground_state": {"method": "r²SCAN", "program": "our DFT code", "energy_above_hull_meV_per_atom": 11, "magnetic_order": "none"}, "notes_on_the_results": {"notes": ["At Hf, Ni1, Ni2, Ni3 and Ni4, a coarser mesh of k-points may change the gradient by up to a quarter, or by 0.04 × 10²¹ V/m² where it is small."]}, "run_times": {"this_property": ["Our DFT code, r²SCAN single point with electric field gradients (12 atoms, 1,323 k-points): 44 s on 16 vCPUs (AMD EPYC).", "Our DFT code, r²SCAN single point with electric field gradients (12 atoms, 500 k-points): 69 s on 4 vCPUs (AMD EPYC).", "Together these used 16 vCPU-minutes."]}}